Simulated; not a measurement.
{"formula": "KSrScCl6", "space_group": "P-31c", "property": "effective masses", "method": {"name": "r²SCAN+rVV10 without spin–orbit coupling or phonons, as the bare bands' conductivity masses, averaged over each edge's carriers at 300 K", "program": "The DFT code and BoltzTraP2 26.3.1"}, "notes": ["A carrier's mass is the harmonic mean over directions.", "The distance to the next band is the least at one k-point, among the states within 0.1 eV of the edge.", "Values are capped at 50 mₑ. A heavier mass is only rough, and the interpolation's noise can make it far too light.", "The remaining notes are on the crystal's structure and ground state.", "The gap of a halide in r²SCAN+rVV10 is typically 25 to 35% too narrow, by our tests."], "caution": "Some of these results are doubtful; see the notes after them.", "values": {"electron_mass_mₑ": 34, "electron_masses_by_direction_mₑ": {"in the ab plane": 28, "along c": "over 50"}, "electron_density_of_states_mass_mₑ": 31, "effective_density_of_conduction_states_at_300_K_per_cm3": 4.4e+21, "conduction_bottom_at": "M", "distance_to_the_next_conduction_band_eV": 0.0, "hole_mass_mₑ": 5.7, "hole_masses_by_direction_mₑ": {"in the ab plane": 17, "along c": 2.5}, "hole_density_of_states_mass_mₑ": 11, "effective_density_of_valence_states_at_300_K_per_cm3": 9.5e+20, "valence_top_at": "Γ", "distance_to_the_next_valence_band_eV": 0.0}, "structure": {"cell": {"a": 7.104, "c": 12.389}, "sites": [["K", "2b", 0, 0, 0], ["Sr", "2c", "1/3", "2/3", 0.25], ["Sc", "2d", "2/3", "1/3", 0.25], ["Cl", "12i", 0.0408, 0.3864, 0.6334]], "relaxed_in": "r²SCAN+rVV10", "starting_structure": "a calculated one from the Alexandria database"}, "ground_state": {"method": "r²SCAN+rVV10", "program": "dft", "energy_above_hull_meV_per_atom": 33, "magnetic_order": "none"}, "notes_on_the_results": {"notes": ["Electrons, whose edge lies at M: 27.7 mₑ in the ab plane and 59 along c, with a harmonic mean of 33.6. Their density-of-states mass, with all bands and valleys, is 31.4 mₑ. Two bands meet at the edge, to within 5 meV."], "on_the_method": {"known_error": "We have no test on bands as narrow as its electrons' and holes', whose masses depend strongly on the functional, and whose real carriers often hop as small polarons."}}, "run_times": {"this_property": ["r²SCAN+rVV10 single point with band energies, 5 runs (18 atoms, 32 k-points): from 10 s (bands at 24 k-points) to 32 s (bands at 320 k-points) on 16 vCPUs (AMD EPYC), summing to 93 s.", "r²SCAN+rVV10 single point with band energies (18 atoms, 32 k-points, bands at 1 k-point): 21 s on 4 vCPUs (Intel Xeon).", "BoltzTraP2, band interpolation and Boltzmann transport (18 atoms, 18 bands, 368 irreducible k-points): 8 s on 4 vCPUs (AMD EPYC).", "Together these used 27 vCPU-minutes."]}}